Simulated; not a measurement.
{"formula": "P2TeS6", "space_group": "R3", "property": "band gap under pressure", "method": {"name": "r²SCAN+rVV10, from cells of slightly less and more volume with the shape and atoms relaxed, at 0 K", "program": "dft", "known_error": "In our tests of r²SCAN on nine mostly stiff crystals without moments, the gap's dE/d ln V was on average 1.0 eV from the measured one and its dE/dP 7 meV per GPa, though a soft crystal's error per GPa can be many times that."}, "notes": ["Its molecules, chains or layers are only weakly bound to one another, so the modulus, and any slope per GPa, is rough.", "The slopes leave out spin–orbit coupling, which can change them.", "The remaining notes are on the crystal's structure and ground state.", "The gap in r²SCAN+rVV10 is typically 20 to 30% too narrow, by our tests.", "With spin–orbit coupling a gap in r²SCAN+rVV10 is usually too narrow, so it needn't be nearer the real one than the gap without."], "caution": "Some of these results are doubtful; see the notes after them.", "structure": {"cell": {"a": 6.141, "c": 19.541}, "sites": [["P", "3a", 0, 0, 0], ["P", "3a", 0, 0, 0.1136], ["Te", "3a", 0, 0, 0.3896], ["S", "9b", 0, 0.6828, 0.1427], ["S", "9b", -0.0084, 0.3126, 0.9712]], "relaxed_in": "r²SCAN+rVV10", "starting_structure": "a guess, made by putting other elements into another crystal's structure, and relaxing or resizing it with learned potentials"}, "values": {"gap_slope_with_pressure_meV_per_GPa": -37.9, "gap_slope_with_log_volume_eV": 0.72, "least_direct_gap_slope_with_log_volume_eV": 0.27, "hydrostatic_bulk_modulus_GPa": 18.9}, "ground_state": {"method": "r²SCAN+rVV10", "program": "dft", "energy_above_hull_meV_per_atom": 0, "band_gap_eV": 1.6, "band_gap_with_spin_orbit_eV": 1.43, "magnetic_order": "none"}, "notes_on_the_results": {"notes": ["With 2% less and more volume (steps of 0.02 in ln V), and the shape and atoms relaxed, the pressure changes by +0.41 and −0.34 GPa, which is a bulk modulus of 18.9 GPa. Each 1% of volume changes a by 0.18% and c by 0.64%.", "The r²SCAN+rVV10 gap changes by −14 meV when squeezed and by +15 meV when stretched, so dE/d ln V is 0.72 eV and dE/dP is −37.9 meV per GPa.", "The least direct gap changes by −5 meV when squeezed and by +6 meV when stretched, so its dE/d ln V is 0.27 eV and its dE/dP is −14.4 meV per GPa.", "A slope of under 1 eV in the volume is within the method's error, so even its sign is unsure."]}, "run_times": {"this_property": ["r²SCAN+rVV10 relaxation in a fixed cell, 5 runs (9 atoms, 200 k-points): from 8 s (1 step) to 13 s (5 steps) on 16 vCPUs (AMD EPYC), summing to 53 s.", "r²SCAN+rVV10 single point with band energies, 3 runs (9 atoms): from 12 s (50 k-points, bands at 42 k-points) to 14 s (4×4×4 k-mesh, bands at 42 k-points) on 4 vCPUs (AMD EPYC), summing to 39 s.", "Together these used 17 vCPU-minutes."]}}